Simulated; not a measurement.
{"formula": "VPd5Pt5", "space_group": "P1", "property": "magnetic ground state among collinear orders", "method": {"name": "r²SCAN", "program": "dft", "known_error": "On metals of V to Ni other than oxides and halides in our tests, it told rightly whether a magnet has a net moment or is an antiferromagnet in 82 of 96, made strong magnets' net moments 14% too large on average, and gave moments to 13 of 22 that have no magnetic order. Its competing phases and elements may have used any of our builds. Put on one zero, their energies agreed within 0.13 meV per atom in nine of ten, but about one magnetic run in fifty ended in another state."}, "notes": ["The moments are spins alone, and a site's is that within a sphere whose radius is about 0.4 of its atom's shortest bond.", "A label such as Pd1 counts that element's sites, in the structure's order.", "The values with spin–orbit coupling rest on a further run, with no atom moved and the spins started along c. All the others leave it out.", "The polarisation is averaged over about 0.1 eV, and is negative since it favours the spin of the negative moments.", "Moments that are too large can reverse the polarisation's sign, as they do in iron.", "In our tests r²SCAN made most magnetic metals' net moments too large, a few by over half. A weak moment can be several times too large, and even a large one may not be real."], "caution": "Some of these results are doubtful; see the notes after them.", "values": {"magnetic_order": "ferrimagnetic", "kind_of_order_is_decided_in_this_method": true, "net_moment_μB_per_formula_unit": 0.02, "magnetisation_T": 0.001, "site_moments_μB": {"V": -1.21, "Pd1": 0.13, "Pd2": 0.1, "Pd3": 0.11, "Pd4": 0.12, "Pd5": 0.12, "Pt1": 0.16, "Pt2": 0.18, "Pt3": 0.17, "Pt4": 0.15, "Pt5": 0.17}, "spin_polarisation_at_fermi_level_percent": -27, "with_spin_orbit": {"sizes_of_spin_moments_μB": {"V": 1.2, "Pt": 0.13}, "net_spin_moment_μB_per_formula_unit": 0.31}, "without_it_on_the_same_k_points": {"sizes_of_spin_moments_μB": {"V": 1.2, "Pt": 0.16}, "net_spin_moment_μB_per_formula_unit": 0.02}, "list_of_orders": [{"order": "parallel spins on V", "energy_meV_per_magnetic_atom": 0}, {"order": "spins opposed in all of the V–V pairs at 4.78 Å, none at 6.18 Å and none at 7.31 Å", "energy_meV_per_magnetic_atom": 11.8}, {"order": "spins opposed in half of the V–V pairs at 4.78 Å, all at 6.18 Å and none at 7.31 Å", "energy_meV_per_magnetic_atom": 14.2}, {"order": "spins opposed in half of the V–V pairs at 4.78 Å, none at 6.18 Å and none at 7.31 Å", "energy_meV_per_magnetic_atom": 14.7}]}, "structure": {"cell": {"a": 4.778, "b": 4.783, "c": 7.311, "alpha": 90.04, "beta": 83.82, "gamma": 80.51}, "sites": [["V", "1a", 0, 0, 0], ["Pd", "1a", 0.0984, 0.7998, 0.6374], ["Pd", "1a", 0.1879, 0.6305, 0.2603], ["Pd", "1a", 0.2788, 0.4362, 0.9029], ["Pd", "1a", 0.5534, 0.8901, 0.8177], ["Pd", "1a", 0.7432, 0.532, 0.0812], ["Pt", "1a", 0.3751, 0.2555, 0.5383], ["Pt", "1a", 0.4617, 0.0756, 0.1704], ["Pt", "1a", 0.6438, 0.7128, 0.4494], ["Pt", "1a", 0.8325, 0.3356, 0.7263], ["Pt", "1a", 0.9166, 0.169, 0.352]], "relaxed_in": "r²SCAN", "starting_structure": "a calculated one from the Alexandria database"}, "ground_state": {"method": "r²SCAN", "program": "dft", "energy_above_hull_meV_per_atom": 45}, "notes_on_the_results": {"notes": ["By their coarse meshes of k-points, the list's energies can be several meV off.", "The sites' moments are largely cancelled by an opposed spin that is spread over the other atoms and between them.", "This is the lowest state found from ten collinear starts. The list's distances and energies, per V, are from rougher runs with fewer k-points, on the structure relaxed from parallel spins. With the full k-points, and relaxed only where that promised a gain, the best other state whose large spins aren't parallel lies 13.8 meV per V higher. The list leaves out further states, from +15.8 up."]}}